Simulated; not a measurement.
{"formula": "RbFeCl3·2H2O", "space_group": "Pcca", "property": "orbital make-up of the electronic states", "method": {"name": "r²SCAN+U (U = 2.5 eV on Fe), with Löwdin's projections of the states", "program": "our DFT code", "known_error": "In our tests on eleven compounds of Cr to Ni, VASP's U, which acts on other orbitals than our DFT code's, gave the d states 1 to 9 points more of the valence edge, in one made the lowest empty state another band's, and moved the d states' centre up by up to 0.4 eV and the anion's p down by up to 0.6 in the five where those were compared, while another choice of orbitals often changes a share by 10 to 60% of itself."}, "notes": ["Our DFT code projects the states on free atoms' orbitals, made orthogonal by Löwdin's method, and our own script averages over energy, so counts and shares are approximate.", "A shell's centre is the mean energy of the middle 80% of its filled states, over all its element's atoms, and its marks are the means around their 10% and 90% points. Its count includes its share of the bonds, so a formally empty shell has one too.", "What a shell has below the lowest energy that is counted, as in the 2s bands of N, O and F, is left out, so its count can be short.", "Energies are from the valence-band top, and states are counted down to −12 eV, or −17 for Rb 4p. A shell may have gaps between its marks, so its centre is a mean and needn't be a level. Weight in a distant band can pull a mark far out, and the centre too.", "The U lowers the filled states of the shell that it acts on and raises the empty ones, so these figures depend on its size.", "The shares of the highest filled and the lowest empty state are means over any states that are degenerate with them. Those within 0.3 eV can differ, since a flatter band nearby can outweigh that state.", "The rest of the states lies in shells that aren't named, such as most elements' outer s, or in no orbital, as between the atoms. Most metals' empty p shells aren't projected on, so their neighbours' counts and shares take in part of that weight.", "These states are calculated without spin–orbit coupling, which would split Rb 4p.", "The remaining notes are on the crystal's structure and ground state.", "In our tests on five chlorides and bromides, the gap in r²SCAN with a U was up to 1.5 eV too narrow.", "r²SCAN+U can choose the wrong magnetic order, or give one to a crystal that really has none."], "caution": "The crystal's structure or ground state is in some doubt; see the notes after the results.", "values": {"filled_shells": {"Rb 4p": {"electrons_per_atom": 6.0, "centre_eV": -9.99, "lower_mark_eV": -10.0, "upper_mark_eV": -9.9}, "Fe 3d": {"electrons_per_atom": 6.2, "centre_eV": -3.31, "lower_mark_eV": -5.6, "upper_mark_eV": -0.3}, "O 2p": {"electrons_per_atom": 5.0, "centre_eV": -5.59, "lower_mark_eV": -8.8, "upper_mark_eV": -2.6}, "H 1s": {"electrons_per_atom": 0.4, "centre_eV": -8.28, "lower_mark_eV": -8.9, "upper_mark_eV": -4.4}, "Cl 3p": {"electrons_per_atom": 5.7, "centre_eV": -2.45, "lower_mark_eV": -3.9, "upper_mark_eV": -1.5}}, "shares_within_0.3_eV_of_the_valence_band_top_percent": {"Fe 3d": 86, "Cl 3p": 12, "the rest": 1}, "shares_within_0.3_eV_of_the_conduction_band_bottom_percent": {"Fe 3d": 93, "Cl 3p": 2, "O 2p": 1, "the rest": 3}, "shares_of_the_highest_filled_state_percent": {"Fe 3d": 85, "Cl 3p": 14, "the rest": 1}, "shares_of_the_lowest_empty_state_percent": {"Fe 3d": 92, "Cl 3p": 3, "O 2p": 2, "the rest": 3}}, "structure": {"cell": {"a": 8.923, "b": 6.907, "c": 11.308}, "sites": [["Rb", "4d", 0.25, 0, 0.1517], ["Fe", "4c", 0, 0.4693, 0.25], ["O", "8f", 0.0717, 0.3146, 0.8691], ["H", "8f", 0.0227, 0.3041, 0.9462], ["H", "8f", 0.1791, 0.299, 0.8835], ["Cl", "4e", 0.25, 0.5, 0.1486], ["Cl", "8f", 0.0869, 0.2129, 0.3904]], "relaxed_in": "r²SCAN+U (U = 2.5 eV on Fe)", "starting_structure": "a measured one, of the deuterated compound, from the Crystallography Open Database"}, "ground_state": {"method": "r²SCAN+U", "program": "our DFT code", "energy_above_hull_meV_per_atom": 0, "magnetic_order": "antiferromagnetic"}, "notes_on_the_results": {"notes": ["The highest energy at which Rb 4p holds most of the states is −9.89 eV, and the next band begins 0.95 eV above that.", "The remaining notes are on the crystal's structure and ground state.", "The electrons with a U may settle in several states, and this is the lowest that a search found in this cell."]}, "run_times": {"this_property": ["Our DFT code, r²SCAN+U single point with density of states (44 atoms, 36 k-points, 280-point k-mesh for the density of states, spin-polarised): 5.3 min on 16 vCPUs (AMD EPYC)."]}}